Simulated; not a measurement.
{"formula": "CeNi4Cd", "space_group": "F-43m", "property": "magnetic ground state among collinear orders", "method": {"name": "r²SCAN", "program": "dft", "known_error": "On compounds of Ce, Yb and the actinides in our tests, it told rightly whether a magnet has a net moment or is an antiferromagnet in 29 of 41, and gave moments to 30 of 43 that have no magnetic order."}, "notes": ["The moments are spins alone, and a site's is that within a sphere whose radius is about 0.4 of its atom's shortest bond.", "r²SCAN leaves the 4f electron of trivalent Ce at the Fermi level, which can make an insulator a metal. A partly filled 4f shell has several states in r²SCAN, and a calculation can end in one that is up to 0.1 eV per atom above the lowest.", "This is the lowest state found from two collinear starts."], "caution": "Some of these results are doubtful; see the notes after them.", "values": {"magnetic_order": "ferrimagnetic", "kind_of_order_is_decided_in_this_method": false, "net_moment_μB_per_formula_unit": 0.06, "magnetisation_T": 0.008, "site_moments_μB": {"Ce": -0.06, "Ni": 0.04}, "spin_polarisation_at_fermi_level_percent": -8}, "structure": {"cell": {"a": 7.007}, "sites": [["Ce", "4a", 0, 0, 0], ["Ni", "16e", 0.6238, 0.6238, 0.6238], ["Cd", "4c", 0.25, 0.25, 0.25]], "relaxed_in": "r²SCAN", "starting_structure": "a measured one from the Crystallography Open Database"}, "ground_state": {"method": "r²SCAN", "program": "dft", "energy_above_hull_meV_per_atom": 0}, "notes_on_the_results": {"notes": ["Its moments are too faint for the states to be ranked, so the kind of order isn't decided.", "The polarisation is averaged over about 0.1 eV, and is negative since it favours the minority spin.", "Spins are parallel out to 2.50 Å, and opposed in all of the Ce–Ni pairs at 2.91 Å. DFT often gives a metal weak moments that the real one lacks, so this one's may not be real."]}}